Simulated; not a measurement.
{"formula": "Ru2TiAl", "space_group": "P4/mmm", "property": "Bader charges", "method": {"name": "r²SCAN, with Bader's analysis of the density", "program": "our DFT code", "known_error": "In our tests on over 100 crystals, our DFT code's and VASP's mean charges of an element differed by 0.01 e in the median, and by about 0.3 e at most, in perchlorates, where our DFT code's match a calculation with all the electrons."}, "notes": ["A Bader charge is not an oxidation state: in a salt it's usually smaller, and in an alloy it also counts how the atoms share the space.", "Our own script averages the atoms' charges, and gives any maximum of the density on a bond between two like atoms of a non-metal or metalloid to those atoms.", "Electrons between the atoms, as in an electride, count as an atom's unless the density has a maximum there."], "values": {"mean_charges_e": {"Ru": -1.7, "Ti": 1.47, "Al": 1.92}, "mean_basin_volumes_Å3": {"Ru": 20.5, "Ti": 8.8, "Al": 5.6}}, "structure": {"cell": {"a": 3.035, "c": 6.015}, "sites": [["Ru", "2g", 0, 0, 0.2529], ["Ti", "1c", 0.5, 0.5, 0], ["Al", "1d", 0.5, 0.5, 0.5]], "relaxed_in": "r²SCAN", "starting_structure": "a calculated one from the Open Quantum Materials Database"}, "ground_state": {"method": "r²SCAN", "program": "our DFT code", "energy_above_hull_meV_per_atom": 9, "magnetic_order": "none"}, "notes_on_the_results": {"notes": ["The remaining notes are on the crystal's structure and ground state.", "The crystal lies 9 meV per atom above another structure of this formula, one from the Materials Project in space group Fm-3m."]}, "run_times": {"this_property": ["Our DFT code, r²SCAN single point with Bader charges (4 atoms, 3,872 k-points): 24 s on 4 vCPUs (Intel Xeon)."]}}